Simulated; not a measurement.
{"film": "amorphous In–Ga–Zn oxide (In:Ga:Zn = 1:1:2)", "defect": "one added H", "method": "Plane-wave PAW DFT in VASP 6.6.1, with the potentials In_d, Ga_d_GW, Zn, O and H, at 450 eV, in a periodic amorphous cell of about 72 metal atoms, made self-consistent at the one k-point (¼, ¼, ¼). Each run begins with a rough one in PBEsol, which in a charged cell gives a BRMIX warning, as it starts from neutral atoms. Every run is a single point at a structure that r²SCAN relaxed in our DFT code, in a cell that a learned potential had quenched. A defect's structure is a minimum from a search about one site. It needn't be the lowest there, nor its charge the stable one. The cell has one defect for about 100 O, and a uniform background cancels any charge. Its O are matched to the perfect film's by the least movement, which also names any vacant site, and a distance from the defect is from the nearest of that site and its H. r²SCAN and LAK are meta-GGAs, and HSE06 is a screened hybrid. A quadrupole coupling, as NMR sees it, is C_Q = eQV_zz/h, where V_zz is the largest principal value in size of the electric field gradient at the nucleus, with the atoms at rest and no spin. η is that tensor's asymmetry, from 0 to 1, and near 1 the sign of C_Q means little. Q is 2.85783 for ²H, −25.58 for ¹⁷O, 772 for ¹¹⁵In, 107 for ⁷¹Ga and 122 for ⁶⁷Zn, in mb (Pyykkö, Mol. Phys. 116, 1328, 2018), the last good to 8%. The cores are frozen, so their polarisation is left out. The atoms described are any H, any hydroxyl's O, the nearest metal to any H on metal and, where electrons are trapped, the nearby metal or pair of metals whose spheres gain most s electrons in r²SCAN. Beside an H, those must also match the metals that hold the electrons in our DFT code. If that leaves no O or no metal, the most changed one is added, which is that within 4 Å whose 1s level the defect moves most, up or down. In, Ga and Zn count as bonded to O within 2.65, 2.35 and 2.5 Å, and to H within 2.45, 2.2 and 2.25, and H to O within 1.3.", "film's_making": "The film is modelled by 8 cubic, periodic and stoichiometric cells of 162 atoms, with no surface and no hydrogen of their own. A learned potential cooled each from a melt, at 30 K/ps from 1,900 to 700 K, at no pressure. Most compositions were cooled more slowly, but those like this one then tend to crystallise. r²SCAN relaxed the cells to zero pressure, though a cube keeps a shear stress of about 1 GPa, and aged them: it put a vacancy (neutral, and +2) or a proton at each O, or a hydride beside each metal atom, relaxed, undid that and relaxed again, and kept any form that was over 0.04 eV lower with no O–O or metal–metal bond. A wider search can still find lower ones. A sputtered or ALD film isn't made so, and its structure may differ.", "known_errors": "Against PySCF's r²SCAN with all electrons in 11 small molecules, the gradients at In, Ga and Zn were on average 10 to 12% too small with the usual potentials, and 2 to 4% with semicore ones, which free the next s and p shells. With either they were about 4% too small at O, and 3% too large at H. In four cells of amorphous InGaZnO₄, semicore potentials raised In's by 10%, Ga's by 9% and Zn's by 4%. No value here is corrected for that. In five defects' cells with the usual potentials, a cutoff of 600 eV or four k-points moved an element's in r²SCAN by under 1% on average. No larger cell was tried, and no second code has repeated a film.", "lab_check": "Against seven measured couplings of Zn, Ga and O in crystalline oxides and hydroxides, r²SCAN's median miss was 20%, which misses our bar of 15%, LAK's 20% and HSE06's 18%. r²SCAN's were 20 to 26% too small at three Ga, 43% at the one Zn, and up to 17% too large at three O. With semicore potentials, which we tried afterwards, its median miss was 18%. We found none at In or H, or in a film.", "series": "Quadrupole couplings: added H atoms in amorphous In–Ga–Zn oxide (In:Ga:Zn = 1:1:2)", "cell": {"name": "cell 3, site 122", "atoms_with_no_defect": "In18 Ga18 Zn36 O90", "side_Å": 12.61, "film's_density_g/cm³": 5.67}, "charge": "−1", "hydrogen_is": "H on metal", "atoms_within_4_Å_of_the_defect_or_described_below,_by_their_numbers_in_this_cell,_xyz_in_Å": "H 162: 0.00 0.00 0.00; Zn 55: 1.25 0.73 0.52; In 17: -1.31 -0.89 -1.17; O 156: 0.26 -2.31 -0.98; O 150: -2.30 0.97 -0.89; O 73: 0.49 0.84 2.55; O 79: -0.48 -0.07 -2.95; O 141: 1.63 2.66 0.77; O 122: -1.38 2.75 1.10; In 15: -2.82 1.19 1.14; O 97: 3.20 0.66 0.28; O 112: -0.32 2.85 -1.74; O 119: -0.75 -2.75 1.79; O 85: -2.83 -2.00 -0.17; O 81: -2.33 -0.23 2.59; Zn 62: 0.30 2.85 2.13; In 11: 2.41 -2.33 -1.51; Ga 18: -0.80 0.03 3.62; Ga 31: -1.77 3.22 -0.70; O 100: 2.81 -2.44 0.62; O 86: 2.99 -0.52 -2.32; In 5: 0.78 -3.67 0.76; Zn 68: -0.43 1.83 -3.34; Zn 46: 1.31 3.54 -0.99; Zn 44: 2.14 0.34 3.33", "about_this_form": ["This form came from a search for H on metal, which usually isn't the lowest at this charge: in r²SCAN a hydroxyl beside a metal–metal bond is often lower.", "The film doesn't go back once this defect is undone, so its changes include a lasting rearrangement."], "nuclei": [{"nucleus": "²H of atom 162", "is": "an H on metal", "neighbours_(and_how_many_O_each_metal_has)": "Zn at 1.53 Å (3 O), In at 1.97 Å (5 O); nearest O at 2.52 and 2.65 Å", "C_Q_MHz": {"r²SCAN": 0.108, "LAK": 0.112, "HSE06": 0.11}, "η": {"r²SCAN": 0.05, "LAK": 0.06, "HSE06": 0.06}}, {"nucleus": "¹⁷O of atom 156", "is": "the most changed O within 4 Å", "neighbours_(and_how_many_O_each_metal_has)": "In at 2.13 Å (5 O), In at 2.21 Å (5 O), In at 2.23 Å (6 O), In at 2.27 Å (6 O)", "from_the_defect_Å": 2.52, "in_the_perfect_film": "Zn at 1.90 Å (4 O), In at 2.14 Å (5 O), In at 2.15 Å (5 O)", "moved_from_there_Å": 1.49, "in_the_perfect_film_in_r²SCAN": {"C_Q_MHz": 4.74, "η": 0.21}, "C_Q_MHz": {"r²SCAN": -3.34, "LAK": -3.16, "HSE06": -3.51}, "η": {"r²SCAN": 0.44, "LAK": 0.47, "HSE06": 0.43}}, {"nucleus": "⁶⁷Zn of atom 55", "is": "the nearest metal to an H on metal", "neighbours": "O at 1.97, 1.98 and 2.17 Å; H at 1.53 Å; nearest metal Zn at 2.83 Å", "from_the_defect_Å": 1.53, "in_the_perfect_film": "O at 1.90, 1.99, 2.02 and 2.23 Å; nearest metal Zn at 2.89 Å", "moved_from_there_Å": 0.25, "in_the_perfect_film_in_r²SCAN": {"C_Q_MHz": -32.2, "η": 0.96}, "C_Q_MHz": {"r²SCAN": -35.3, "LAK": -35.4, "HSE06": -36.7}, "η": {"r²SCAN": 0.81, "LAK": 0.83, "HSE06": 0.78}}], "other_atoms_within_4_Å": {"columns": "the atom (and its neighbours), its distance from the defect in Å, C_Q in MHz in the perfect film in r²SCAN, the same here in r²SCAN, LAK and HSE06, and η here in r²SCAN", "rows": ["In 17 (5 O and 1 H, was 5 O) 1.97 189 277 275 290 0.17", "O 150 (In2GaZn) 2.65 3.26 3.44 3.29 3.57 0.29", "O 73 (GaZn3) 2.73 3.08 3.35 3.16 3.50 0.46", "O 79 (In2GaZn) 2.99 1.27 1.41 -1.39 1.50 0.94", "O 141 (GaZn3) 3.21 -1.15 -1.99 1.94 -2.04 1.00", "O 122 (InGaZn2) 3.26 2.23 2.39 2.26 2.48 0.65", "In 15 (5 O) 3.27 108 124 123 130 0.93", "O 97 (GaZn3) 3.28 0.98 1.74 1.70 1.75 0.44", "O 112 (GaZn2) 3.35 6.21 6.54 6.16 6.68 0.20", "O 119 (In2Ga) 3.36 4.21 4.59 4.21 4.84 0.39", "O 85 (In2Zn) 3.47 3.99 4.01 3.72 4.20 0.33", "O 81 (In2Ga) 3.49 5.33 5.31 4.88 5.57 0.35", "Zn 62 (4 O) 3.57 -23.7 -21.8 -22.0 -23.1 0.36", "In 11 (5 O) 3.67 -217 -127 -125 -135 0.42", "Ga 18 (4 O) 3.71 -11.4 11.8 11.8 12.3 0.83", "Ga 31 (5 O) 3.74 -19.9 -20.8 -21.0 -21.8 0.74", "O 100 (In2Zn3, was In2Zn2) 3.77 2.65 3.45 3.22 3.62 0.41", "O 86 (In2Zn, was In2GaZn) 3.82 2.57 3.69 3.38 3.91 0.57", "In 5 (6 O, was 5 O) 3.82 261 -270 -267 -285 0.45", "Zn 68 (4 O) 3.84 18.9 19.2 19.6 19.5 0.54", "Zn 46 (4 O) 3.91 -15.1 -13.6 13.8 -14.1 1.00", "Zn 44 (4 O) 3.97 -25.9 -23.7 -23.8 -24.9 0.28"]}, "run_times": ["r²SCAN ground state, with core levels and field gradients, in VASP, 2 runs (162 to 163 atoms): 491 to 531 s each on 16 vCPUs (Intel Xeon).", "LAK ground state, with core levels and field gradients, in VASP (163 atoms): 820 s on 16 vCPUs (AMD EPYC).", "HSE06 ground state, with core levels and field gradients, in VASP (163 atoms): 2,633 s on 16 vCPUs (Intel Xeon)."]}